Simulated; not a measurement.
{"formula": "Mg3Bi2", "space_group": "P-3m1", "property": "Seebeck coefficient against doping and temperature", "of": {"carriers": "electrons"}, "method": {"name": "Boltzmann equation at a constant relaxation time, on HSE06's bands with spin–orbit coupling, as our own script fitted them to its levels and r²SCAN's", "program": "The DFT code and BoltzTraP2 26.3.1", "known_error": "In our tests on five undoped semimetals at 300 K, it had the wrong sign in two, and missed the measured coefficients by 8 to 79 μV/K, while it gave another, Fe₂VAl, a false gap of about 1 eV. In later tests with the DFT code on ScAs and WSi₂, whose bands overlap by over 1 eV, it had the right signs, and missed their small coefficients by up to 7 μV/K. Our only test on a doped crystal whose bands overlap by over 0.1 eV in r²SCAN was Cu₃SbSe₄, which is really a semiconductor, and there it missed measured coefficients by up to 370 μV/K."}, "notes": ["BoltzTraP2 interpolated the bands from 548 k-points that symmetry leaves distinct, and misses further points near the edges by about 4 meV.", "Each mass is that of one parabolic band with as many electrons and the same conductivity or Seebeck coefficient. Those are of the electrons alone, and count the undoped crystal's own among them.", "The values without an axis are for grains of all orientations side by side.", "While one sign of carrier conducts, the coefficient depends on how the relaxation time changes with energy, and not on its length. The second set of values has scattering in proportion to the density of states, which in doped crystals missed measurements by more, nearly always falling short, and sometimes had the wrong sign. Among undoped semimetals it had the measured sign in CoSi, NbP, NbAs, TaAs and ScAs, but on r²SCAN's bands not in Fe₂VAl.", "Doping only moves the Fermi level in the static crystal's bands, which is crude at 10²¹ per cm³. Phonon drag and polarons are left out, and whether the crystal can be so doped or so heated isn't calculated.", "The remaining notes are on the crystal's structure and ground state.", "Without spin–orbit coupling, the gap in r²SCAN+rVV10 of a compound of Pb, Bi or Po can be far wider than the real one, as it is in PbTe and Bi₂Te₃.", "With spin–orbit coupling a gap in r²SCAN+rVV10 is usually too narrow, so it needn't be nearer the real one than the gap without."], "caution": "Some of these results are doubtful; see the notes after them.", "values": {"net_doping_per_cm3": [1e+18, 1e+19, 1e+20, 1e+21], "seebeck_coefficient_microvolt_per_K": {"300 K": [-35, -35, -35, -30], "600 K": [-60, -60, -65, -55], "900 K": [-76, -77, -86, -76]}, "seebeck_coefficient_with_scattering_by_density_of_states_microvolt_per_K": {"300 K": [-33, -34, -34, -5], "600 K": [-48, -49, -50, -15], "900 K": [-48, -49, -51, -27]}, "seebeck_coefficient_by_axis_microvolt_per_K": {"a": {"300 K": [-45, -45, -44, -35], "600 K": [-76, -77, -81, -63], "900 K": [-96, -98, -106, -85]}, "c": {"300 K": [-23, -23, -22, -17], "600 K": [-37, -38, -42, -35], "900 K": [-45, -46, -53, -51]}}, "conductivity_over_relaxation_time_1e18_per_ohm_m_s": {"300 K": [26, 27, 32, 110], "600 K": [29, 29, 34, 110], "900 K": [34, 34, 38, 110]}, "conductivity_over_relaxation_time_by_axis_1e18_per_ohm_m_s": {"a": {"300 K": [22, 22, 28, 120], "600 K": [25, 25, 31, 120], "900 K": [30, 31, 36, 120]}, "c": {"300 K": [35, 36, 40, 94], "600 K": [37, 37, 41, 91], "900 K": [40, 41, 44, 88]}}, "undoped_seebeck_coefficient_microvolt_per_K": {"300 K": -35, "600 K": -60, "900 K": -76}, "undoped_seebeck_coefficient_with_scattering_by_density_of_states_microvolt_per_K": {"300 K": -33, "600 K": -48, "900 K": -48}, "undoped_seebeck_coefficient_by_axis_microvolt_per_K": {"a": {"300 K": -45, "600 K": -76, "900 K": -96}, "c": {"300 K": -23, "600 K": -37, "900 K": -45}}, "undoped_conductivity_over_relaxation_time_1e18_per_ohm_m_s": {"300 K": 26, "600 K": 29, "900 K": 34}, "undoped_conductivity_over_relaxation_time_by_axis_1e18_per_ohm_m_s": {"a": {"300 K": 22, "600 K": 25, "900 K": 30}, "c": {"300 K": 35, "600 K": 37, "900 K": 40}}, "undoped_carriers_of_each_sign_per_cm3": {"300 K": 1.2e+20, "600 K": 1.4e+20, "900 K": 1.7e+20}, "fermi_level_above_the_conduction_band_bottom_eV": {"300 K": [0.14, 0.14, 0.18, 0.45], "600 K": [0.14, 0.14, 0.18, 0.44], "900 K": [0.13, 0.14, 0.17, 0.42]}, "conductivity_mass_in_electron_masses": {"300 K": [0.18, 0.18, 0.18, 0.25], "600 K": [0.19, 0.19, 0.19, 0.26], "900 K": [0.2, 0.21, 0.21, 0.27]}, "seebeck_mass_in_electron_masses": {"300 K": [0.6, 0.6, 0.61, 1.0], "600 K": [0.63, 0.63, 0.65, 0.95], "900 K": [0.69, 0.69, 0.71, 0.91]}, "highest_power_factor_over_relaxation_time_1e10_W_per_m_K2_s": {"300 K": 10, "600 K": 34, "900 K": 62}, "doping_at_that_power_factor_per_cm3": {"300 K": 1e+21, "600 K": 9e+20, "900 K": 9e+20}, "seebeck_coefficient_at_that_power_factor_microvolt_per_K": {"300 K": -31, "600 K": -57, "900 K": -78}, "overlap_of_these_bands_eV": 0.27}, "structure": {"cell": {"a": 4.647, "c": 7.373}, "sites": [["Mg", "1a", 0, 0, 0], ["Mg", "2d", "1/3", "2/3", 0.3711], ["Bi", "2d", "1/3", "2/3", 0.7773]], "relaxed_in": "r²SCAN+rVV10", "starting_structure": "a calculated one from the Materials Project"}, "ground_state": {"method": "r²SCAN+rVV10", "program": "dft", "energy_above_hull_meV_per_atom": 0, "magnetic_order": "none"}, "notes_on_the_results": {"notes": ["The bands are r²SCAN's, corrected by a fit to HSE06's own levels at 69 k-points. Near the edges the fit misses a point that is left out of it by about 26 meV, on average.", "The bands have an overlap of 0.27 eV, against an overlap of 0.20 eV in r²SCAN with spin–orbit coupling. A narrow gap or an overlap can change much with the method, and these results with it.", "Within 0.3 eV of their bottom, the conduction bands have minima at a point near k = (0.42, 0, 0.33) (6 valleys). Here k is in the reciprocal axes of the conventional cell. Valleys with a barrier of under 15 meV between them count as one.", "The undoped crystal's own electrons and holes change the coefficient by 10 μV/K or more up to 10²⁰ per cm³ at 300 K, up to 10²⁰ at 600 K and up to 10²⁰ at 900 K, and the second set's often at heavier doping and lower temperature too. Those values hang on the overlap, and on giving electrons and holes the same relaxation time.", "The undoped values hang on the overlap, and the coefficient above all on the assumption that electrons and holes have the same relaxation time.", "The highest power factor is sought among the dopings of 10¹⁷ to 10²¹ per cm³ that give the coefficient the carriers' own sign, and leave the Fermi level within 0.5 eV of the overlap. At 300, 600 and 900 K its coefficient is under 100 μV/K in size, so the carriers' own conduction of heat would leave a poor thermoelectric.", "The remaining notes are on the crystal's structure and ground state.", "Spin–orbit coupling takes the ground state's density of states at the Fermi level from 0.00 to 0.03 per eV per atom."]}, "run_times": {"this_property": ["r²SCAN single point, 2 runs (5 atoms): 4 s (75 k-points) and 11 s (320 k-points) on 4 vCPUs (Intel Xeon).", "r²SCAN single point with band energies, 4 runs (5 atoms, 240 k-points): from 4 s (bands at 4 k-points) to 10 s (bands at 118 k-points) on 4 vCPUs, summing to 24 s.", "r²SCAN+SOC single point with band energies, 6 runs (5 atoms, 196 k-points): from 8 s (bands at 40 k-points) to 18 s (bands at 164 k-points) on 16 vCPUs (AMD EPYC), summing to 76 s.", "r²SCAN+SOC single point with band energies, 3 runs (5 atoms, 196 k-points): from 10 s (bands at 11 k-points) to 17 s (bands at 10 k-points) on 4 vCPUs, summing to 42 s.", "Gaussian-process model of a hybrid's correction to the bands, 5 runs: 1 to 2 s each on 4 vCPUs (AMD EPYC), summing to 6 s.", "HSE06+SOC single point with band energies, 4 runs (5 atoms, 75 k-points, light settings): from 3.0 min (bands at 13 k-points) to 5.1 min (bands at 18 k-points) on 16 vCPUs (AMD EPYC), summing to 15 min.", "BoltzTraP2, band interpolation and Boltzmann transport (5 atoms, 5 bands, 548 irreducible k-points): 25 s on 4 vCPUs (AMD EPYC).", "BoltzTraP2, band interpolation and search for valleys (5 atoms, 5 bands, 548 irreducible k-points): 23 s on 4 vCPUs (AMD EPYC).", "Together these used 4.6 vCPU-hours."]}}